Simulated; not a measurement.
{"formula": "Zr6PdN", "space_group": "P-1", "property": "Bader charges", "method": {"name": "r²SCAN, with Bader's analysis of the density", "program": "our DFT code", "known_error": "In our tests on over 100 crystals, our DFT code's and VASP's mean charges of an element differed by 0.01 e in the median, and by about 0.3 e at most, in perchlorates, where our DFT code's match a calculation with all the electrons."}, "notes": ["Sites are numbered by element in the order of the structure's list, and are given only where an element's atoms differ by 0.05 e or more.", "A Bader charge is not an oxidation state: in a salt it's usually smaller, and in an alloy it also counts how the atoms share the space.", "Our own script averages the atoms' charges, and gives any maximum of the density on a bond between two like atoms of a non-metal or metalloid to those atoms.", "Electrons between the atoms, as in an electride, count as an atom's unless the density has a maximum there."], "structure": {"cell": {"a": 5.132, "b": 5.733, "c": 5.888, "alpha": 98.08, "beta": 112.83, "gamma": 90.86}, "sites": [["Zr", "2i", 0.1091, 0.6316, 0.2464], ["Zr", "2i", 0.2666, 0.1785, 0.5222], ["Zr", "2i", 0.4362, 0.7067, 0.8396], ["Pd", "1a", 0, 0, 0], ["N", "1h", 0.5, 0.5, 0.5]], "relaxed_in": "r²SCAN", "starting_structure": "a calculated one from the Alexandria database"}, "values": {"mean_charges_e": {"Zr": 0.67, "Pd": -2.09, "N": -1.96}, "charges_of_unlike_sites_e": {"Zr1": 0.33, "Zr2": 0.73, "Zr3": 0.96}, "mean_basin_volumes_Å3": {"Zr": 19.6, "Pd": 28.2, "N": 11.9}}, "ground_state": {"method": "r²SCAN", "program": "our DFT code", "energy_above_hull_meV_per_atom": 102, "magnetic_order": "none"}, "run_times": {"this_property": ["Our DFT code, r²SCAN single point with Bader charges (8 atoms, 640 k-points): 33 s on 16 vCPUs (Intel Xeon)."]}}